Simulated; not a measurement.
{"formula": "LaNi3ZnAl", "space_group": "P2/m", "property": "plasma frequency and Fermi velocity", "method": {"name": "r²SCAN", "program": "The DFT code and BoltzTraP2 26.3.1", "known_error": "In our tests on 28 metals, its plasma frequencies missed the measured ones by 13% in the median and were mostly too high, most of all in the magnets Fe and FeSn, at 1.7 and 2.6 times the measured."}, "notes": ["BoltzTraP2 interpolated the bands from 4324 irreducible k-points. The sums over the Fermi surface are at 300 K, without spin–orbit coupling. The plasma frequency is Drude's, unscreened. All electrons are taken to have one mean free path λ, which isn't calculated. Correlations that make electrons heavier are left out."], "structure": {"cell": {"a": 5.046, "b": 4.048, "c": 5.209, "beta": 118.93}, "sites": [["La", "1a", 0, 0, 0], ["Ni", "1h", 0.5, 0.5, 0.5], ["Ni", "2m", 0.3271, 0, 0.6555], ["Zn", "1e", 0.5, 0.5, 0], ["Al", "1f", 0, 0.5, 0.5]], "relaxed_in": "r²SCAN", "starting_structure": "a calculated one, made by putting other elements into a structure from the Materials Project or the Crystallography Open Database and relaxing it with the learned potential PET-OMat"}, "values": {"plasma_frequency_eV": 4.3, "rms_fermi_velocity_1e5_m_per_s": 4.16, "resistivity_times_mean_free_path_1e-16_ohm_m2": 11.8, "lowest_plasma_frequency_eV": 4.11, "highest_plasma_frequency_eV": 4.41, "resistivity_times_mean_free_path_along_best_axis_1e-16_ohm_m2": 11.1, "resistivity_times_mean_free_path_along_worst_axis_1e-16_ohm_m2": 12.3}, "ground_state": {"method": "r²SCAN", "program": "dft", "energy_above_hull_meV_per_atom": 56, "magnetic_order": "none"}, "notes_on_the_results": {"notes": ["The plasma frequency is 4.41 eV along b, 4.36 at 12° from the normal to the bc plane and 4.11 at 12° from c, with a root mean square of 4.30. On their own k-mesh, these sums have 0.63 states per eV and atom at the Fermi level.", "The resistivity times λ is 11.1 × 10⁻¹⁶ Ω m² along b, 12.0 at 19° from the normal to the bc plane and 12.3 at 19° from c, with a harmonic mean of 11.8."]}, "run_times": {"this_property": ["r²SCAN single point with band energies (6 atoms, 504 k-points, bands at 226 k-points): 20 s on 4 vCPUs (AMD EPYC).", "r²SCAN single point with band energies, 8 runs (6 atoms, 504 k-points): from 10 s (bands at 644 k-points) to 16 s (bands at 1,442 k-points) on 16 vCPUs (AMD EPYC), summing to 1.7 min.", "BoltzTraP2, band interpolation and Boltzmann transport, 3 runs (6 atoms, 5 bands): from 5 s (226 irreducible k-points) to 16 s (1,640 irreducible k-points) on 4 vCPUs (AMD EPYC), summing to 28 s.", "BoltzTraP2, band interpolation and Boltzmann transport (6 atoms, 5 bands, 4,324 irreducible k-points): 45 s on 32 vCPUs (AMD EPYC).", "Together these used 54 vCPU-minutes."]}}